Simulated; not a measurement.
{"formula": "HoNiSb", "space_group": "F-43m", "property": "relaxed structure and ground state", "method": {"name": "r²SCAN", "program": "VASP 6.6.1", "in_general": "The crystal is relaxed with density functional theory in VASP, a plane-wave PAW code, using r²SCAN, a meta-GGA functional, with spin. DFT starts from a learned potential's guess (PET-MAD or PET-OMat) where that lies near the starting structure, and from the starting structure too where the guess goes far. A few collinear magnetic orders are tried wherever a moment survives, and the relaxation keeps the starting symmetry unless such an order lowers it. All this is at 0 K, for perfectly ordered crystals, without zero-point energy, spin–orbit coupling, a Hubbard U or long-range dispersion forces. VASP gives the energies, forces and stresses, and our own optimiser moves the atoms and the cell, with the stress corrected for the finite cutoff.", "caveats": ["Holding 4f in the core leaves false steps in formation energy. Beyond La's own error against measurement, our sesquioxides in plain r²SCAN are bound too weakly by 0.4 eV for each Pr, 0.2 for Nd and 0.1 for Sm, Gd or Lu, and too strongly by 0.1 for Tb to Er and 0.25 for Tm.", "The steps are smaller in halides and alloys. The energy above competing phases mostly cancels these steps. A frozen 4f shell overstates the lanthanides' contraction. In our r²SCAN tests against measured cells, insulators' volumes were typically 2% too large with Pr or Nd and 1 to 2% too small with Dy to Tm, against 0.5% too large with Y, La or Lu.", "Our PAW files hold the 4f electrons of Ho in the core, as those of a trivalent ion, so its 4f moments and levels are left out unless a method treats that shell by name."]}, "notes": ["Ho is calculated as trivalent, with its 4f electrons held in the core, so their moment and levels are left out.", "Holding 4f in the core leaves false steps in formation energy. Beyond La's own error against measurement, our sesquioxides in plain r²SCAN are bound too weakly by 0.4 eV for each Pr, 0.2 for Nd and 0.1 for Sm, Gd or Lu, and too strongly by 0.1 for Tb to Er and 0.25 for Tm. The steps are smaller in halides and alloys. The energy above competing phases mostly cancels these steps. A frozen 4f shell overstates the lanthanides' contraction. In our r²SCAN tests against measured cells, insulators' volumes were typically 2% too large with Pr or Nd and 1 to 2% too small with Dy to Tm, against 0.5% too large with Y, La or Lu."], "values": {"volume_Å3_per_atom": 20.74, "density_g_per_cm3": 9.22, "band_gap_eV": 0.4, "least_direct_gap_eV": 1.33, "magnetic_order_without_4f_moments": "none"}, "structure": {"cell": {"a": 6.29}, "sites": [["Ho", "4a", 0, 0, 0], ["Ni", "4c", 0.25, 0.25, 0.25], ["Sb", "4b", 0.5, 0.5, 0.5]], "relaxed_in": "r²SCAN", "starting_structure": "a measured one from the Crystallography Open Database", "before_relaxation": {"space_group": "F-43m", "cell": {"a": 6.29}, "sites": [["Ho", "4a", 0, 0, 0], ["Ni", "4c", 0.25, 0.25, 0.25], ["Sb", "4b", 0.5, 0.5, 0.5]]}}, "measured": ["Measured at an unlisted temperature: a = 6.290 Å (Proc. Rare Earth Res. Conf., 11th 2, 642, 1974; COD 1537832). The relaxed volume is the same."], "notes_on_the_results": {"notes": ["Relaxed HoNiSb: space group F-43m, 3 atoms in the primitive cell, 20.74 Å³ per atom, 9.22 g/cm³", "Neighbours: Ho has 4 Ni at 2.72 Å and 6 Sb at 3.14 Å. Ni has 4 Ho at 2.72 Å and 4 Sb at 2.72 Å. Sb has 4 Ni at 2.72 Å and 6 Ho at 3.14 Å.", "Formation energy: −1.008 eV per atom, from hcp Ho (space group P6_3/mmc), ferromagnetic fcc Ni (space group Fm-3m) and rhombohedral Sb (space group R-3m).", "Magnetism: no moments survive from a start with parallel spins. Ho's 4f moment is left out, since its 4f electrons are held in the core.", "Band gap (r²SCAN): 0.40 eV, indirect, from Γ to X. The least direct gap is 1.33 eV, at a point near k = (0.17, 0.06, 0). Here k is in the reciprocal axes of the conventional cell."]}, "run_times": {"this_calculation": ["The learned potential PET-OMat, first guess at the structure, which DFT may not use (3 atoms): 7 s on 4 vCPUs (Intel Xeon).", "VASP, r²SCAN single point, 3 runs (3 atoms): from 71 s (4×4×4 k-mesh, spin-polarised, light settings) to 95 s (7×7×7 k-mesh) on 4 vCPUs (AMD EPYC), summing to 4.3 min.", "The learned potential PET-OMat, finite-difference Hessian to precondition DFT's relaxation (3 atoms): 10 s on 4 vCPUs (AMD EPYC).", "VASP, r²SCAN relaxation (3 atoms, 6×6×6 k-mesh, 2 steps): 98 s on 4 vCPUs (AMD EPYC).", "VASP, r²SCAN single point with band energies (3 atoms, 7×7×7 k-mesh, bands at 99 k-points): 3.1 min on 4 vCPUs (AMD EPYC).", "Together these used 37 vCPU-minutes."]}}